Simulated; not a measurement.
{"material": "amorphous SiO₂/largely crystalline HfO₂ with an oxide layer of 75% Dy and 25% Ce", "family": "dipole layers between amorphous silica and largely crystalline hafnia", "design": {"dopant": "Ce", "codopant": "Dy", "share": 75}, "added_cations_1e14_per_cm2": {"Ce": 1.81, "Dy": 5.44}, "method": "Learned potentials made this structure. NEP89 quenched the two films, and PET-MAD relaxed them, and then, with every mass set to 25 u, melted the middle of the stack at 5000 K, held it at 3200 K for 4.5 ps, cooled it to 1400 K in 9 ps and then to 100 K, and relaxed it. r²SCAN in our DFT code at 500 eV (PAW, Γ point, dipole correction) then relaxed it for up to 12 steps, towards 0.12 eV/Å. Atoms tagged 0 stayed where the potentials put them, and those tagged 2 moved as one body. The undoped stacks' and crystalline oxides' values were calculated beforehand in our DFT code, with the same PAW files. A threshold shift is the vacuum step of a blank, which is the same stack with a layer of HfO₂, less this stack's. The learned potential is poor for open 4f shells, so it melted Y in place of Dy, and only the DFT relaxation tells the two apart. There Dy is trivalent, with its 4f electrons held in the core, so their levels are left out of the gap.", "check_against_measurements": "This method missed its check: for six elements, differences between mean shifts were 0.32 V off, where 0.25 was allowed and predicting no change gives 0.44. That supports a large change's direction, and not its size. The other quantities are unchecked. No measured shift was compared for Ce. Measured with Dy alone, in other stacks: about −0.25 V from a 1 nm cap, of which an unknown share reached the interface (Van Elshocht et al., Journal of Vacuum Science and Technology B 27, 209, 2009).", "limits": "There is no silicon channel, gate metal or fixed charge, and the layer was put at the interface by hand. The potentials have no explicit long-range electrostatics. PET-MAD's energies favour large dipoles more than r²SCAN's do, so it probably exaggerates differences between layers. The slab's free faces can set its gap. The melt's height is fixed by an assumed volume for each oxide, which the added thickness mostly repeats.", "note": "This is one small glass. Its step scatters from glass to glass by 0.6 to 1.2 V, depending on the layer, so only the mean of many is a prediction. A state's shares are as our DFT code divides it among the atoms, and another division would give other shares.", "caution": "Some of these results are doubtful; see the notes after them.", "zero_of_the_shifts": "The blank only adds HfO₂ to HfO₂, which should shift nothing, yet its vacuum step lies 0.26 ± 0.05 V from that of the stack with no layer, for an unknown cause. So the zero of these shifts is unsure by about that much, and those from the blank were mostly more negative than the measured ones.", "threshold_shift_of_all_cells_V": {"mean": -0.515, "standard_error": 0.065, "cells": 123, "mean_from_the_stack_with_no_layer": -0.246}, "r2SCAN": {"vacuum_step_hafnia_less_silica_eV": -2.002, "slab_gap_eV": 0.897, "highest_filled_state_shares": {"O": 0.73, "Si": 0.02, "Hf": 0.0, "Ce": 0.26, "Dy": 0.0}, "lowest_empty_state_shares": {"O": 0.05, "Si": 0.0, "Hf": 0.0, "Ce": 0.95, "Dy": 0.0}, "threshold_shift_V": 1.034, "largest_force_left_eV_per_angstrom": 0.242, "dopants": {"Ce": {"effective_coordination_number": 3.93, "oxygen_bond_angstrom": 2.102, "share_of_its_oxygens_on_Si": 0.4, "share_of_its_oxygens_on_Hf": 0.6}, "Dy": {"effective_coordination_number": 5.62, "oxygen_bond_angstrom": 2.285, "share_of_its_oxygens_on_Si": 0.48, "share_of_its_oxygens_on_Hf": 0.72}}, "Si_O_Si_bridges": 39, "oxygens_on_one_Si": 18, "O_O_bonds": 0}, "structure_from_the_learned_potentials": {"cell_angstrom": [10.5, 10.5, 29.0], "elements": "O O O Si O O Si O O Si Si Si O O Si Si O Si O Si O Si Si Si O O Si O Si O O O Si Si O O Si O O Si O O Si O O O O O O O O O O Si O Si Si O O Si O O O O O O O O Si O O O O Hf Hf O O O O O O O O Hf Hf O O Hf O O O Hf O O O O Hf Hf O O O O Hf O Hf O O O Hf O Hf Hf O O O O O Hf Hf Hf O O O Hf Hf O O Hf O Hf O O O Hf O Hf O O O O Hf O Hf O Ce Dy O O O O O O O Ce O Dy O Dy Dy O Dy Dy O O O", "tags": "011011110011110001000010000011011101011110111101000011001110011110001010212112212221211212111111112222111222212212111221122122111222221121122211111111111111111111111", "positions_angstrom": [[9.99, 1.163, 5.219], [4.609, 10.464, 9.58], [0.188, 0.863, 17.687], [6.334, 0.602, 7.009], [10.096, 8.515, 9.177], [6.829, 6.886, 12.236], [7.759, 2.532, 12.578], [0.843, 8.817, 16.228], [8.33, 4.993, 7.711], [7.31, 4.896, 8.975], [0.333, 3.228, 11.825], [2.548, 7.521, 9.703], [6.683, 8.682, 10.356], [1.196, 7.19, 10.614], [10.016, 8.405, 7.599], [2.273, 7.023, 6.829], [2.165, 5.665, 5.931], [7.385, 7.199, 10.742], [5.89, 4.426, 8.295], [10.462, 2.546, 6.008], [2.137, 4.033, 8.0], [7.879, 7.685, 5.785], [3.362, 10.156, 12.91], [8.198, 4.75, 6.094], [9.816, 9.944, 7.098], [5.176, 10.099, 6.457], [4.969, 8.501, 6.679], [7.59, 0.715, 5.99], [7.35, 2.96, 15.438], [6.768, 6.247, 9.634], [8.616, 7.689, 7.223], [2.269, 1.396, 9.092], [1.31, 1.215, 13.628], [10.224, 7.847, 10.628], [2.608, 6.528, 8.354], [7.931, 3.772, 9.905], [9.007, 10.452, 5.774], [9.027, 9.513, 14.534], [6.17, 4.068, 15.206], [5.793, 9.424, 9.19], [2.745, 10.479, 11.412], [3.49, 7.952, 6.234], [5.135, 7.502, 15.973], [8.954, 6.835, 10.692], [9.331, 2.55, 12.01], [0.55, 3.258, 10.118], [8.546, 9.016, 5.022], [0.432, 4.426, 12.872], [6.987, 0.029, 8.374], [0.841, 7.789, 6.878], [8.214, 6.169, 5.252], [1.482, 3.083, 5.647], [3.798, 7.339, 10.668], [10.147, 9.054, 13.414], [6.249, 7.796, 5.941], [5.566, 3.624, 6.896], [1.294, 2.716, 8.733], [9.914, 0.533, 10.052], [1.399, 2.101, 12.283], [2.477, 4.132, 6.415], [10.492, 2.224, 7.591], [7.578, 1.936, 14.126], [5.326, 6.828, 14.443], [2.398, 9.119, 9.202], [4.926, 9.914, 12.759], [5.664, 2.043, 7.209], [4.088, 3.887, 6.268], [4.992, 8.235, 8.268], [2.952, 0.036, 9.811], [6.736, 4.058, 5.848], [2.875, 0.821, 13.948], [9.41, 3.754, 5.664], [3.632, 0.491, 21.964], [1.38, 2.394, 18.231], [2.22, 5.748, 22.449], [7.114, 1.585, 11.472], [7.663, 5.845, 20.358], [8.84, 2.249, 23.929], [8.842, 9.245, 23.93], [2.533, 2.31, 20.224], [1.104, 0.498, 22.164], [6.356, 4.0, 22.164], [0.782, 9.249, 23.976], [6.919, 5.591, 13.902], [10.136, 0.498, 23.556], [10.215, 5.838, 19.864], [7.683, 4.12, 18.439], [2.22, 9.248, 22.45], [7.043, 1.917, 16.665], [8.841, 5.75, 23.931], [8.415, 10.078, 17.604], [9.227, 3.91, 19.774], [0.049, 3.988, 18.132], [5.079, 2.36, 20.158], [2.83, 0.799, 18.212], [5.216, 6.164, 16.927], [3.859, 4.006, 19.899], [6.479, 2.379, 18.619], [8.884, 7.492, 21.972], [3.59, 9.246, 23.922], [8.884, 0.493, 21.973], [0.782, 2.249, 23.977], [6.413, 5.766, 18.64], [7.946, 7.261, 18.161], [3.697, 7.368, 19.874], [6.356, 0.5, 22.164], [3.631, 3.995, 21.966], [1.103, 3.998, 22.161], [4.884, 7.498, 23.551], [10.414, 2.291, 19.908], [7.472, 9.249, 22.457], [2.218, 2.249, 22.449], [1.993, 3.078, 16.333], [6.03, 2.248, 23.978], [2.67, 4.339, 18.301], [3.711, 8.242, 16.052], [0.352, 1.893, 14.716], [4.883, 0.497, 23.55], [10.136, 3.997, 23.555], [2.043, 7.655, 15.042], [8.388, 6.218, 14.936], [1.105, 7.497, 22.163], [6.357, 7.5, 22.166], [3.914, 0.692, 19.858], [4.884, 3.998, 23.55], [6.03, 5.748, 23.978], [0.194, 6.262, 16.737], [1.151, 5.715, 18.474], [7.814, 2.184, 20.137], [7.47, 2.249, 22.456], [3.589, 2.246, 23.92], [3.591, 5.749, 23.921], [0.784, 5.747, 23.976], [10.136, 7.497, 23.555], [5.413, 7.867, 19.005], [9.0, 7.503, 19.916], [3.633, 7.494, 21.965], [6.35, 8.512, 16.34], [2.948, 9.31, 20.18], [8.881, 3.996, 21.973], [7.471, 5.749, 22.458], [6.03, 9.25, 23.977], [6.723, 9.201, 18.224], [2.43, 5.714, 20.368], [9.268, 7.746, 16.089], [0.403, 4.207, 15.127], [2.43, 5.697, 15.235], [2.861, 8.613, 13.413], [10.416, 8.887, 19.471], [8.873, 3.428, 15.686], [9.811, 8.823, 11.854], [0.702, 10.246, 13.372], [4.984, 5.667, 20.055], [8.557, 1.692, 9.786], [0.202, 7.648, 14.036], [3.815, 4.327, 16.296], [7.289, 4.077, 12.728], [1.602, 9.456, 18.11], [9.243, 0.878, 15.907], [2.376, 7.357, 18.355], [9.344, 0.395, 19.665], [4.813, 7.858, 12.428], [5.179, 3.879, 18.154], [7.73, 9.181, 20.208], [5.66, 0.358, 18.716]]}, "structure_after_r2SCAN": {"cell_angstrom": [10.5, 10.5, 29.0], "elements": "O O O Si O O Si O O Si Si Si O O Si Si O Si O Si O Si Si Si O O Si O Si O O O Si Si O O Si O O Si O O Si O O O O O O O O O O Si O Si Si O O Si O O O O O O O O Si O O O O Hf Hf O O O O O O O O Hf Hf O O Hf O O O Hf O O O O Hf Hf O O O O Hf O Hf O O O Hf O Hf Hf O O O O O Hf Hf Hf O O O Hf Hf O O Hf O Hf O O O Hf O Hf O O O O Hf O Hf O Ce Dy O O O O O O O Ce O Dy O Dy Dy O Dy Dy O O O", "tags": "011011110011110001000010000011011101011110111101000011001110011110001010212112212221211212111111112222111222212212111221122122111222221121122211111111111111111111111", "positions_angstrom": [[9.99, 1.163, 5.219], [4.614, 10.508, 9.487], [0.656, 1.588, 17.592], [6.334, 0.602, 7.009], [10.053, 8.556, 9.175], [6.723, 6.952, 12.181], [8.19, 2.829, 12.724], [1.038, 9.712, 16.079], [8.33, 4.993, 7.711], [7.31, 4.896, 8.975], [0.608, 3.511, 11.67], [2.562, 7.542, 9.676], [6.738, 8.76, 10.293], [1.205, 7.237, 10.582], [10.016, 8.405, 7.599], [2.273, 7.023, 6.829], [2.165, 5.665, 5.931], [7.383, 7.3, 10.736], [5.89, 4.426, 8.295], [10.462, 2.546, 6.008], [2.137, 4.033, 8.0], [7.879, 7.685, 5.785], [3.552, 10.287, 12.714], [8.198, 4.75, 6.094], [9.816, 9.944, 7.098], [5.176, 10.099, 6.457], [4.969, 8.501, 6.679], [7.59, 0.715, 5.99], [8.063, 3.552, 15.519], [6.906, 6.309, 9.598], [8.616, 7.689, 7.223], [2.28, 1.418, 8.995], [1.705, 1.625, 13.457], [10.284, 7.986, 10.647], [2.608, 6.528, 8.354], [7.921, 3.798, 9.939], [9.007, 10.452, 5.774], [9.188, 9.854, 14.38], [6.696, 4.484, 15.332], [5.792, 9.442, 9.158], [2.786, 10.605, 11.312], [3.49, 7.952, 6.234], [5.458, 8.091, 15.906], [8.968, 7.081, 10.945], [9.679, 2.786, 12.039], [0.664, 3.451, 10.015], [8.546, 9.016, 5.022], [0.785, 4.78, 12.628], [6.987, 0.029, 8.374], [0.841, 7.789, 6.878], [8.214, 6.169, 5.252], [1.482, 3.083, 5.647], [3.806, 7.35, 10.646], [10.38, 9.45, 13.314], [6.249, 7.796, 5.941], [5.566, 3.624, 6.896], [1.284, 2.727, 8.683], [10.115, 0.819, 10.02], [1.79, 2.469, 12.1], [2.477, 4.132, 6.415], [10.492, 2.224, 7.591], [8.267, 2.37, 14.342], [5.644, 7.118, 14.552], [2.408, 9.135, 9.167], [5.052, 9.81, 12.508], [5.664, 2.043, 7.209], [4.088, 3.887, 6.268], [4.992, 8.235, 8.268], [2.958, 0.082, 9.705], [6.736, 4.058, 5.848], [3.199, 1.021, 13.727], [9.41, 3.754, 5.664], [4.19, 1.28, 21.812], [1.896, 3.138, 18.073], [2.778, 6.537, 22.297], [7.398, 1.765, 11.861], [8.195, 6.636, 20.235], [9.399, 3.038, 23.777], [9.401, 10.034, 23.778], [3.057, 3.079, 20.058], [1.663, 1.287, 22.012], [6.914, 4.788, 22.012], [1.341, 10.038, 23.824], [7.274, 5.95, 13.904], [10.695, 1.286, 23.404], [10.729, 6.647, 19.686], [8.201, 4.905, 18.343], [2.779, 10.037, 22.298], [7.979, 2.581, 16.833], [9.4, 6.538, 23.779], [8.954, 10.496, 17.306], [9.773, 4.706, 19.632], [0.585, 4.772, 17.998], [5.597, 3.096, 20.072], [3.322, 1.53, 18.066], [5.501, 6.887, 17.026], [4.384, 4.755, 19.75], [7.022, 3.143, 18.557], [9.442, 8.281, 21.82], [4.149, 10.035, 23.77], [9.443, 1.282, 21.821], [1.34, 3.038, 23.825], [6.906, 6.506, 18.564], [8.398, 7.959, 18.043], [4.211, 8.146, 19.727], [6.915, 1.289, 22.012], [4.189, 4.784, 21.814], [1.661, 4.787, 22.009], [5.442, 8.287, 23.399], [10.93, 3.067, 19.773], [8.03, 10.038, 22.305], [2.777, 3.038, 22.297], [2.561, 3.728, 16.22], [6.588, 3.037, 23.826], [3.204, 5.102, 18.134], [4.026, 8.827, 15.84], [0.975, 2.477, 14.613], [5.442, 1.286, 23.398], [10.695, 4.786, 23.403], [2.236, 8.133, 15.138], [8.595, 6.954, 14.826], [1.664, 8.286, 22.011], [6.916, 8.288, 22.014], [4.424, 1.447, 19.698], [5.442, 4.787, 23.398], [6.589, 6.536, 23.826], [0.908, 7.102, 16.547], [1.701, 6.474, 18.339], [8.351, 2.971, 20.047], [8.029, 3.038, 22.304], [4.147, 3.035, 23.768], [4.149, 6.538, 23.769], [1.342, 6.536, 23.824], [10.694, 8.286, 23.403], [5.949, 8.664, 18.956], [9.505, 8.302, 19.773], [4.191, 8.283, 21.813], [6.652, 9.139, 16.241], [3.46, 10.085, 20.05], [9.44, 4.785, 21.821], [8.03, 6.538, 22.306], [6.589, 10.039, 23.825], [7.184, 9.947, 18.035], [2.952, 6.485, 20.206], [9.542, 8.348, 16.022], [0.993, 4.724, 14.819], [2.902, 6.232, 14.941], [2.875, 8.89, 13.341], [10.925, 9.679, 19.349], [9.42, 4.381, 15.456], [10.129, 9.137, 11.773], [0.736, 10.815, 13.401], [5.493, 6.426, 19.97], [8.516, 1.658, 9.935], [0.473, 8.11, 14.036], [4.362, 4.999, 16.159], [7.718, 4.372, 12.832], [2.048, 10.216, 17.926], [9.963, 1.158, 15.639], [2.884, 8.156, 18.208], [9.854, 1.182, 19.497], [4.656, 7.743, 12.508], [5.702, 4.593, 18.069], [8.254, 9.982, 20.03], [6.179, 1.131, 18.549]]}, "notes_on_the_results": {"known_limit": "Where our DFT code holds a lanthanide's 4f shell in the core, it uses pslibrary's PAW files with an added f projector. That projector was set by agreement with VASP, so a repeat in VASP isn't wholly independent. "}, "run_times": ["melt and quench of 2 cells with the learned potential PET-MAD, 64 runs (165 atoms): 2,135 to 6,013 s each on 4 vCPUs (AMD EPYC, Intel Xeon).", "r²SCAN relaxation in our DFT code, 128 runs (165 atoms): 300 to 4,334 s each on 16 vCPUs (AMD EPYC, Intel Xeon).", "HSE06 single point in our DFT code, 4 runs (165 atoms): 596 to 1,143 s each on 16 vCPUs (AMD EPYC, Intel Xeon)."]}